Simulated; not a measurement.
{"formula": "Tl2Cu2PuS4", "space_group": "C2/m", "property": "band gap", "method": {"name": "HSE06, without phonons or spin–orbit coupling", "program": "dft", "known_error": "We have no test on such magnets, and in our tests on four magnetic dioxides of actinides HSE06 missed the measured gap by 0.3 eV on average."}, "notes": ["Whether the gap is direct is judged in the zone of the magnetic cell, which is twice as large as the crystal's primitive cell and folds its bands.", "Spin–orbit coupling, which is left out, splits a partly filled f shell, and may change this gap markedly.", "The remaining notes are on the crystal's structure and ground state.", "A partly filled 5f shell has several states in r²SCAN, and a calculation can end in one that is up to 0.1 eV per atom above the lowest, with another gap and another ranking of the magnetic orders.", "r²SCAN puts the filled 5f levels of plutonium too high and the empty ones too low, so the real gap may be much wider than r²SCAN's.", "r²SCAN can choose the wrong magnetic order, or give one to a crystal that really has none."], "caution": "The crystal's structure or ground state is in some doubt; see the notes after the results.", "structure": {"cell": {"a": 14.315, "b": 3.941, "c": 7.648, "beta": 109.36}, "sites": [["Tl", "4i", 0.139, 0, 0.5701], ["Cu", "4i", 0.318, 0, 0.0149], ["Pu", "2a", 0, 0, 0], ["S", "4i", 0.1987, 0, 0.1672], ["S", "4i", 0.476, 0, 0.227]], "relaxed_in": "r²SCAN", "starting_structure": "a calculated one from the Alexandria database"}, "values": {"band_gap_eV": 1.02, "gap_type": "indirect", "least_direct_gap_eV": 1.09, "band_gap_with_spin_orbit_eV": null}, "ground_state": {"method": "r²SCAN", "program": "dft", "energy_above_hull_meV_per_atom": 0, "band_gap_eV": 0.4, "band_gap_with_spin_orbit_eV": 0.36, "magnetic_order": "antiferromagnetic"}, "notes_on_the_results": {"notes": ["HSE06 with spin–orbit coupling isn't set up here for magnets. The change that the coupling makes in r²SCAN would leave a gap of 0.98 eV, but what it does to this partly filled shell there needn't hold in HSE06.", "The remaining notes are on the crystal's structure and ground state.", "The ground state's moments on plutonium are the spins alone, without the orbital moments that spin–orbit coupling brings. The real moments on plutonium, and their order, may be quite different, or they may vanish.", "A run with spin–orbit coupling can settle in several states, so it was started both afresh and from the saved density of a run without the coupling. The start from the density gives the values with the coupling, since it ended 23 meV per Pu atom below the fresh start, which had a gap of 0.28 eV. These starts can't rule out a still lower state. Each run that read the density was on the DFT code, and its time includes a repeat of the run that saved it."]}, "run_times": {"this_property": ["HSE06 single point with band energies, 2 runs (18 atoms, 3×3×3 k-mesh, bands at 9 k-points, spin-polarised): 26 to 33 min each on 16 vCPUs (Intel Xeon).", "PBEsol+U single point, 2 runs (18 atoms, 8 k-points, spin-polarised): 30 to 63 s each on 4 vCPUs (Intel Xeon).", "PBEsol+U single point (18 atoms, 8 k-points, spin-polarised): 3.0 min on 16 vCPUs (Intel Xeon).", "PBEsol+U search for the lowest filling of the orbitals (18 atoms, 8 k-points, spin-polarised, light settings): 4.0 min on 4 vCPUs (Intel Xeon).", "Together these used 17 vCPU-hours."]}}